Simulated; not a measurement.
{"formula": "CaMg14TiO16", "space_group": "P4/mmm", "property": "orbital make-up of the electronic states", "method": {"name": "r²SCAN+U (U = 1.4 eV on Ti), with Löwdin's projections of the states", "program": "our DFT code", "known_error": "In our tests on eleven compounds of Cr to Ni, VASP's U, which acts on other orbitals than our DFT code's, gave the d states 1 to 9 points more of the valence edge, in one made the lowest empty state another band's, and moved the d states' centre up by up to 0.4 eV and the anion's p down by up to 0.6 in the five where those were compared, while another choice of orbitals often changes a share by 10 to 60% of itself."}, "notes": ["Our DFT code projects the states on free atoms' orbitals, made orthogonal by Löwdin's method, and our own script averages over energy, so counts and shares are approximate.", "A shell's centre is the mean energy of the middle 80% of its filled states, over all its element's atoms, and its marks are the means around their 10% and 90% points. Its count includes its share of the bonds, so a formally empty shell has one too.", "What a shell has below the lowest energy that is counted, as in the 2s bands of N, O and F, is left out, so its count can be short.", "Energies are from the valence-band top, and states are counted down to −12 eV. A shell may have gaps between its marks, so its centre is a mean and needn't be a level. Weight in a distant band can pull a mark far out, and the centre too.", "The U lowers the filled states of the shell that it acts on and raises the empty ones, so these figures depend on its size.", "The shares of the highest filled and the lowest empty state are means over any states that are degenerate with them. Those within 0.3 eV can differ, since a flatter band nearby can outweigh that state.", "The empty d shell of Ca is projected on for the shares, and not for the counts.", "The d shell of Ca is wide enough to take in part of the neighbours' states, so its weight in the filled states can be too high.", "The remaining notes are on the crystal's structure and ground state.", "In our tests on oxides, the gap in r²SCAN with a U missed measured ones by 0.5 eV on average, and was about as often too wide as too narrow.", "r²SCAN+U can choose the wrong magnetic order, or give one to a crystal that really has none."], "caution": "Some of these results are doubtful; see the notes after them.", "values": {"filled_shells": {"Ti 3d": {"electrons_per_atom": 2.6, "centre_eV": -1.83, "lower_mark_eV": -7.2, "upper_mark_eV": 0.0}, "O 2p": {"electrons_per_atom": 5.5, "centre_eV": -5.8, "lower_mark_eV": -7.7, "upper_mark_eV": -4.6}}, "shares_within_0.3_eV_of_the_valence_band_top_percent": {"Ti 3d": 86, "O 2p": 11, "the rest": 2}, "shares_within_0.3_eV_of_the_conduction_band_bottom_percent": {"O 2p": 3, "the rest": 97}, "shares_of_the_highest_filled_state_percent": {"Ti 3d": 86, "O 2p": 12, "the rest": 2}, "shares_of_the_lowest_empty_state_percent": {"the rest": 100}}, "structure": {"cell": {"a": 8.531, "c": 4.286}, "sites": [["Ca", "1a", 0, 0, 0], ["Mg", "2f", 0, 0.5, 0], ["Mg", "4j", 0.2522, 0.2522, 0], ["Mg", "4m", 0.2557, 0, 0.5], ["Mg", "4o", 0.2478, 0.5, 0.5], ["Ti", "1c", 0.5, 0.5, 0], ["O", "1b", 0, 0, 0.5], ["O", "1d", 0.5, 0.5, 0.5], ["O", "2e", 0, 0.5, 0.5], ["O", "4k", 0.2504, 0.2504, 0.5], ["O", "4l", 0.2628, 0, 0], ["O", "4n", 0.2444, 0.5, 0]], "relaxed_in": "r²SCAN+U (U = 1.4 eV on Ti)", "starting_structure": "a calculated one from the Materials Project"}, "ground_state": {"method": "r²SCAN+U", "program": "our DFT code", "energy_above_hull_meV_per_atom": 67, "magnetic_order": "antiferromagnetic"}, "notes_on_the_results": {"notes": ["The rest of the states lies in shells that aren't named, such as most elements' outer s, or in no orbital, as between the atoms. At the conduction-band bottom it is so large that the named shells are a poor description. Most metals' empty p shells aren't projected on, so their neighbours' counts and shares take in part of that weight.", "The remaining notes are on the crystal's structure and ground state.", "The lowest calculated mixture of competing phases rests on the fitted energy of Ti, with which that metal's compounds are usually off by 0.1 eV for each of its atoms, and seldom by over 0.3. Alloys and other metal-rich compounds of Ti are left out in r²SCAN+U, and one of them might lower the mixture.", "The electrons with a U may settle in several states, and this is the lowest that a search found in this cell."]}, "run_times": {"this_property": ["Our DFT code, r²SCAN+U single point with density of states, 2 runs (64 atoms, 36 k-points, 392-point k-mesh for the density of states, spin-polarised): 9.9 to 13 min each on 16 vCPUs (Intel Xeon).", "Of these, the runs added for the analysis of the shells (methods run: r²SCAN+U) used 3.5 vCPU-hours.", "Of these, the runs added for the analysis of the band edges (methods run: r²SCAN+U) used 2.6 vCPU-hours.", "A calculation may also rest on runs that weren't added for it."]}}